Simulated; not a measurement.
{"stack_from_the_bottom_up": "Mo(110) | Al2Mo-terminated Al5Mo(0001)", "subject": "The electrical resistance and the adhesion of a clean, sharp join of two conductors, as at the floor of a via in a chip's wiring.", "series": ["Sharp joins with Mo(110) (what changes is the other conductor, and with it the match of the lattices)", "Sharp joins with Al2Mo-terminated Al5Mo(0001) (what changes is the other conductor, and with it the match of the lattices)"], "method": {"structure": "Plane-wave PAW r²SCAN in our DFT code, at 0 K, with a smooth cutoff centred on 450 eV and no spin–orbit coupling. The slab has 150 atoms and 105 Å², with vacuum beyond it and a dipole correction. Its crystals share one plane lattice, at which each bulk was relaxed along the normal. Each lead's outer planes keep that bulk's spacing, and the upper ones move as one block. The rest was relaxed with 8 k-points in the plane and 0.2 eV of Gaussian smearing, without spin.", "search": "The learned potentials PET-MAD-XS and PET-MAD proposed forms, in 360 relaxations and short anneals. Those varied each crystal's translation and twin, and the number of each lead's atoms at its face (by whole formula units), which come from or go to its bulk. 2 of 2 independent searches ended within 0.01 J/m² of PET-MAD's lowest. r²SCAN relaxed 4 forms, and the lowest that kept both leads' crystals whole is given. The faces, their terminations and orientation, and the repeat were chosen, and not searched. The interfaces were kept sharp, so mixing and reaction weren't tried.", "resistance": "Landauer transmission at zero bias between two semi-infinite perfect crystals, from plane-wave PAW DFT in our DFT code, in r²SCAN, PBEsol and LAK (the meta-GGA of Lebeda, Aschebrock and Kümmel), all on one structure. The junction's potential comes from a slab of 420 atoms, with about 15 Å or more of each crystal, k-points that span 38 Å or more, a Gaussian smearing of 0.1 eV and no search for lower electronic states. Each crystal's potential comes from a bulk run of its own. The plane waves fade out smoothly around 450 eV in r²SCAN, 300 eV in PBEsol and 570 eV in LAK. The conductance per area, G, is averaged over the electrons' energies at 300 K, with the atoms at rest, and is summed over 50 inequivalent k-points in r²SCAN, on a fixed mesh of 12×8. With G₁ and G₂ the perfect crystals' ballistic conductances, the specific resistance is 1/G − (1/G₁ + 1/G₂)/2, a formula that takes the arriving electrons' directions to be randomised. 1 fΩ m² is 10⁻¹⁵ Ω m².", "adhesion": "The work of adhesion parts two materials. A bare lead is left with a perfect, pure face, for which any atoms come from or go to its bulk. Each half keeps the stack's plane lattice, and was shaken and relaxed by r²SCAN, with no search for reconstructions. The energies are single points with 18 k-points and 0.15 eV of smearing, extrapolated to none, each with a search for lower electronic states, which tries other magnetic orders in r²SCAN only. PBEsol and RPBE use r²SCAN's structures, scaled evenly to their own mean volume of the two leads."}, "checks_and_errors": {"resistance": "This method missed its lab check. On sharp joins of 27 pairs of elemental metals, the main method differed from the resistances measured in cold, mostly sputtered multilayers by a factor of 1.8 on average, with 16 too high, and several off by over threefold. A magnet counted by a quarter of the sum of its two spins' resistances. Without the 4 pairs that mix most in those samples the mean factor was 1.6. Where two pairs' measurements differ by over 75%, it ordered them rightly 83% of the time. Through a layer of h-BN it was many orders of magnitude under the one measurement, whose transferred sheet may not have been in clean contact. We found no usable measurement for a conducting liner, a residue or a compound's join. As a second code, SIESTA with TBtrans repeated 88 of our smaller junctions in PBEsol, on the same structures and by the same formula. Of those, 53 had a liner or residue, and 81 were drawn at random. It gave no result on 2 more. It hadn't finished 2 more. Our DFT code's whole resistance differed from SIESTA's by a median 1.9%, and by at most 17%.", "adhesion": "Works of adhesion missed our lab check, on 12 similar pairs, nearly all with Cu. Clean cells at 0 K differed from the measurements, most of which were made hot, by 99% of their size on average (10 too high).", "our_tests_of_these_stacks": "In 12 stacks, longer leads with refined k-points moved the resistance by under 4%, but by 9% through graphene. In eight, denser k-points moved the work by under 1%. Relaxing 4 Å more of each lead moved the work by up to 3%, and the resistance by up to 4% in six joins and by 5, 9 and 21% through three crystalline films. In 12 joins drawn at random, a search of twice the effort from another seed found a form over 0.01 J/m² lower once, by 0.02 J/m². Another orientation can change both values far more. ", "limits": "A real join is often rough, mixed or contaminated. A small repeat has no widely spaced misfit dislocations, and fixes the crystals' orientation and strain."}, "layers_in_r²SCAN": {"lower Mo": {"crystal": "bcc", "surface_cells": 15, "principal_strains_in_the_plane_percent": [2.1, -2.5], "strain_along_the_normal_percent": 0.3}, "upper Al5Mo": {"crystal": "space group R-3c", "surface_cells": 5, "principal_strains_in_the_plane_percent": [2.7, -2.0], "strain_along_the_normal_percent": -0.2, "least_angle_between_its_closest_rows_and_those_of_the_crystal_below_deg": 0}, "atoms_added_to_the_lower_and_the_upper_lead's_perfect_face": [0, 0]}, "resistance": {"by_method": {"r²SCAN": {"specific_resistance_fOhm_m2": 3.11, "conductance_per_fOhm_m2": 0.2076, "perfect_crystal's_ballistic_conductance_per_fOhm_m2": {"lower Mo": 1.15, "upper Al5Mo": 0.391}, "percent_of_channels_reflected": {"lower Mo": 82.0, "upper Al5Mo": 46.9}, "percent_that_must_reflect_for_want_of_a_channel_at_the_same_wavevector_of_this_cell": {"lower Mo": 66.0, "upper Al5Mo": 1.0}, "change_in_the_resistance_on_every_other_k_point_percent": -3.3}, "PBEsol": {"specific_resistance_fOhm_m2": 3.1, "conductance_per_fOhm_m2": 0.2084, "perfect_crystal's_ballistic_conductance_per_fOhm_m2": {"lower Mo": 1.2, "upper Al5Mo": 0.389}, "percent_of_channels_reflected": {"lower Mo": 82.7, "upper Al5Mo": 46.5}, "percent_that_must_reflect_for_want_of_a_channel_at_the_same_wavevector_of_this_cell": {"lower Mo": 68.0, "upper Al5Mo": 1.0}, "change_in_the_resistance_on_every_other_k_point_percent": -2.1}, "LAK": {"specific_resistance_fOhm_m2": 3.12, "conductance_per_fOhm_m2": 0.206, "perfect_crystal's_ballistic_conductance_per_fOhm_m2": {"lower Mo": 1.11, "upper Al5Mo": 0.391}, "percent_of_channels_reflected": {"lower Mo": 81.4, "upper Al5Mo": 47.3}, "percent_that_must_reflect_for_want_of_a_channel_at_the_same_wavevector_of_this_cell": {"lower Mo": 65.0, "upper Al5Mo": 0.0}, "change_in_the_resistance_on_every_other_k_point_percent": -3.6}}, "range_across_methods_as_percent_of_their_mean": 0.8, "what_it_adds_to_a_via_of_10_by_10_nm_in_r²SCAN_ohm": 31.1, "specific_resistance_if_the_join_scattered_every_electron_at_random_from_r²SCAN's_leads_fOhm_m2": 1.71}, "adhesion": {"lower Mo | upper Al5Mo": {"work_of_adhesion_J_m2": {"r²SCAN": 4.36, "PBEsol": 4.52, "RPBE": 3.76}, "work_functions_of_the_parted_faces_in_r²SCAN_eV": {"lower half": 4.56, "upper half": 4.22}}}, "other_low_forms": [{"r²SCAN_energy_over_the_given_form_J_m2": 0.04, "r²SCAN_specific_resistance_fOhm_m2": 3.26}], "with_copper_for_comparison": {"Cu(111) | Mo(110)": {"specific_resistance_fOhm_m2": {"r²SCAN": 1.46, "PBEsol": 1.39, "LAK": 1.53}, "work_of_adhesion_J_m2": {"r²SCAN": 3.58, "PBEsol": 3.82, "RPBE": 2.85}}, "Cu(111) | Al2Mo-terminated Al5Mo(0001)": {"specific_resistance_fOhm_m2": {"r²SCAN": 7.54, "PBEsol": 7.46, "LAK": 7.54}, "work_of_adhesion_J_m2": {"r²SCAN": 2.97, "PBEsol": 3.12, "RPBE": 2.32}}}, "bonds_and_charges_in_r²SCAN": {"lower Mo | upper Al5Mo": {"spacing_of_the_two_first_layers_A": 2.27, "their_ranges_of_heights_A": [0.1, 0.27], "pairs_of_the_two_materials": {"Mo-Al": {"shortest_A": 2.61, "within_3.19_A": {"per_nm2": 28.6, "mean_A": 2.8}}, "Mo-Mo": {"shortest_A": 2.73, "within_3.48_A": {"per_nm2": 16.2, "mean_A": 2.99}}}, "atoms_at_the_interface": {"lower Mo": {"Mo": {"atoms": 15, "mean_bader_charge_e": -0.24}}, "upper Al5Mo": {"Al": {"atoms": 10, "mean_bader_charge_e": 0.94}, "Mo": {"atoms": 5, "mean_bader_charge_e": -1.77}}}}, "the leads' deeper relaxed planes": {"lower Mo": {"Mo": {"atoms": 30, "mean_bader_charge_e": 0.01}}, "upper Al5Mo": {"Al": {"atoms": 25, "mean_bader_charge_e": 0.46}, "Mo": {"atoms": 5, "mean_bader_charge_e": -2.08}}}, "net_bader_charge_e_per_nm2": {"lower Mo": -3.3, "upper Al5Mo": 3.3}}, "structure": {"about": "The relaxed slab. Its first 30 atoms and its next 30 are perfect crystal, which the lower and the upper lead continue.", "cell_A": [[8.3396, 0.0, 0.0], [3.9424, 12.5609, 0.0], [0.0, 0.0, 33.0]], "atoms_A": [["Mo", 3.801, 5.024, 8.734], ["Mo", 2.921, 7.537, 8.734], ["Mo", 10.382, 10.049, 8.734], ["Mo", 5.56, 0.0, 8.734], ["Mo", 4.68, 2.512, 8.734], ["Mo", 6.581, 5.024, 8.734], ["Mo", 5.701, 7.537, 8.734], ["Mo", 4.822, 10.049, 8.734], ["Mo", 0.0, 0.0, 8.734], ["Mo", 7.46, 2.512, 8.734], ["Mo", 9.361, 5.024, 8.734], ["Mo", 8.481, 7.537, 8.734], ["Mo", 7.602, 10.049, 8.734], ["Mo", 2.78, 0.0, 8.734], ["Mo", 1.9, 2.512, 8.734], ["Mo", 4.751, 6.28, 6.5], ["Mo", 3.872, 8.793, 6.5], ["Mo", 11.332, 11.305, 6.5], ["Mo", 6.51, 1.256, 6.5], ["Mo", 5.63, 3.768, 6.5], ["Mo", 7.531, 6.28, 6.5], ["Mo", 6.651, 8.793, 6.5], ["Mo", 5.772, 11.305, 6.5], ["Mo", 0.95, 1.256, 6.5], ["Mo", 8.41, 3.768, 6.5], ["Mo", 1.971, 6.28, 6.5], ["Mo", 9.431, 8.793, 6.5], ["Mo", 8.552, 11.305, 6.5], ["Mo", 3.73, 1.256, 6.5], ["Mo", 2.851, 3.768, 6.5], ["Al", 2.649, 5.899, 24.292], ["Al", 6.773, 8.411, 24.292], ["Al", 10.898, 10.923, 24.292], ["Al", 2.74, 0.874, 24.292], ["Al", 6.864, 3.387, 24.292], ["Al", 4.006, 3.392, 24.276], ["Al", 8.131, 5.904, 24.276], ["Al", 3.915, 8.416, 24.276], ["Al", 8.04, 10.928, 24.276], ["Al", 8.222, 0.879, 24.276], ["Al", 1.272, 3.292, 24.29], ["Al", 5.396, 5.805, 24.29], ["Al", 9.52, 8.317, 24.29], ["Al", 5.305, 10.829, 24.29], ["Al", 5.487, 0.78, 24.29], ["Al", 9.567, 4.995, 26.403], ["Al", 5.352, 7.507, 26.403], ["Al", 9.476, 10.019, 26.403], ["Al", 5.261, 12.531, 26.403], ["Al", 5.443, 2.483, 26.403], ["Mo", 8.219, 2.49, 26.466], ["Mo", 4.004, 5.002, 26.466], ["Mo", 8.128, 7.514, 26.466], ["Mo", 3.913, 10.026, 26.466], ["Mo", 8.037, 12.538, 26.466], ["Al", 2.655, 2.497, 26.53], ["Al", 6.779, 5.009, 26.53], ["Al", 2.564, 7.521, 26.53], ["Al", 6.688, 10.033, 26.53], ["Al", 10.813, 12.545, 26.53], ["Mo", 0.962, 1.29, 15.422], ["Mo", 8.447, 3.798, 15.433], ["Mo", 7.524, 6.284, 15.394], ["Mo", 6.61, 8.764, 15.404], ["Mo", 5.744, 11.279, 15.417], ["Mo", 3.746, 1.242, 15.472], ["Mo", 2.898, 3.782, 15.389], ["Mo", 10.289, 6.257, 15.415], ["Mo", 9.417, 8.776, 15.421], ["Mo", 8.565, 11.298, 15.446], ["Mo", 6.526, 1.282, 15.374], ["Mo", 5.633, 3.77, 15.417], ["Mo", 4.758, 6.295, 15.438], ["Mo", 3.831, 8.785, 15.387], ["Mo", 11.338, 11.309, 15.446], ["Mo", 1.913, 2.511, 13.213], ["Mo", 9.364, 5.021, 13.185], ["Mo", 8.478, 7.534, 13.193], ["Mo", 7.606, 10.049, 13.199], ["Mo", 2.769, -0.002, 13.202], ["Mo", 4.688, 2.497, 13.187], ["Mo", 3.802, 5.023, 13.192], ["Mo", 2.922, 7.536, 13.193], ["Mo", 10.366, 10.064, 13.19], ["Mo", 5.559, 0.0, 13.21], ["Mo", 7.458, 2.518, 13.188], ["Mo", 6.584, 5.028, 13.198], ["Mo", 5.695, 7.542, 13.188], ["Mo", 4.812, 10.049, 13.199], ["Mo", 0.015, -0.001, 13.183], ["Mo", 2.852, 3.767, 10.975], ["Mo", 1.97, 6.28, 10.96], ["Mo", 9.429, 8.793, 10.964], ["Mo", 8.547, 11.305, 10.971], ["Mo", 3.734, 1.257, 10.971], ["Mo", 5.633, 3.768, 10.96], ["Mo", 4.751, 6.281, 10.963], ["Mo", 3.869, 8.796, 10.973], ["Mo", 11.328, 11.306, 10.968], ["Mo", 6.512, 1.256, 10.97], ["Mo", 8.416, 3.768, 10.969], ["Mo", 7.53, 6.282, 10.979], ["Mo", 6.647, 8.794, 10.965], ["Mo", 5.779, 11.308, 10.967], ["Mo", 0.95, 1.253, 10.966], ["Al", 2.704, 7.584, 17.561], ["Al", 6.876, 10.112, 17.619], ["Al", 6.748, -0.012, 17.684], ["Al", 2.392, 2.454, 17.591], ["Al", 6.694, 4.986, 17.553], ["Mo", 9.466, 5.018, 17.751], ["Mo", 5.455, 7.56, 17.753], ["Mo", 9.612, 10.063, 17.825], ["Mo", 5.218, 12.545, 17.815], ["Mo", 5.231, 2.49, 17.802], ["Al", 3.89, 5.004, 17.599], ["Al", 8.259, 7.581, 17.596], ["Al", 4.122, 10.086, 17.681], ["Al", 4.043, -0.01, 17.809], ["Al", 7.956, 2.432, 17.634], ["Al", 2.58, 4.092, 19.849], ["Al", 6.801, 6.597, 19.842], ["Al", 10.906, 9.115, 19.899], ["Al", 6.566, 11.643, 19.934], ["Al", 6.719, 1.601, 19.915], ["Al", 9.588, 6.661, 19.863], ["Al", 5.385, 9.147, 19.906], ["Al", 9.416, 11.647, 19.959], ["Al", 1.193, 1.626, 19.909], ["Al", 5.377, 4.162, 19.873], ["Al", 3.989, 6.696, 19.86], ["Al", 8.098, 9.183, 19.878], ["Al", 3.766, 11.692, 19.88], ["Al", 3.916, 1.687, 19.915], ["Al", 8.119, 4.174, 19.872], ["Al", 3.986, 5.014, 21.993], ["Al", 8.144, 7.505, 21.99], ["Al", 3.937, 10.023, 22.005], ["Al", 4.08, -0.01, 22.025], ["Al", 8.188, 2.508, 22.012], ["Mo", 2.622, 2.496, 22.111], ["Mo", 6.766, 4.992, 22.097], ["Mo", 2.577, 7.5, 22.1], ["Mo", 6.704, 10.026, 22.107], ["Mo", 10.794, 12.546, 22.117], ["Al", 9.541, 5.001, 22.15], ["Al", 5.353, 7.502, 22.155], ["Al", 9.473, 10.009, 22.171], ["Al", 5.22, 12.544, 22.168], ["Al", 5.395, 2.502, 22.169]]}, "run_times": ["r²SCAN relaxation of a bulk crystal, in our DFT code (1 atoms): 4 s on 8 vCPUs (AMD EPYC).", "r²SCAN relaxation of a bulk crystal, in our DFT code (12 atoms): 18 s on 16 vCPUs (AMD EPYC).", "r²SCAN relaxation of the bulk crystals on their common plane lattice, in our DFT code (12 atoms): 91 s on 16 vCPUs (AMD EPYC).", "search for the stack's forms with the learned potentials PET-MAD-XS and PET-MAD, 2 runs (150 atoms): 515 to 600 s each on 16 vCPUs (Intel Xeon).", "r²SCAN relaxation of the stack, in our DFT code, 4 runs (149 to 150 atoms): 400 to 696 s each on 32 vCPUs (Intel Xeon).", "r²SCAN single point of a strained bulk crystal, in our DFT code (1 atoms): 79 s on 16 vCPUs (AMD EPYC).", "r²SCAN single point, in our DFT code, 2 runs (150 atoms): 75 to 102 s each on one H100.", "r²SCAN relaxation of one of the parted halves, in our DFT code, 2 runs (75 atoms): 105 to 189 s each on 16 vCPUs (Intel Xeon).", "r²SCAN single point, in our DFT code, 2 runs (75 atoms): 867 to 2,257 s each on 16 vCPUs (AMD EPYC, Intel Xeon).", "PBEsol relaxation of a bulk crystal, in our DFT code (1 atoms): 6 s on 8 vCPUs (AMD EPYC).", "PBEsol relaxation of a bulk crystal, in our DFT code (12 atoms): 387 s on 16 vCPUs (Intel Xeon).", "PBEsol single point, in our DFT code, in which at least one calculation stopped for want of memory: 831 s on 16 vCPUs (Intel Xeon).", "PBEsol single point, in our DFT code (75 atoms): 368 s on 32 vCPUs (Intel Xeon).", "RPBE relaxation of a bulk crystal, in our DFT code (1 atoms): 6 s on 8 vCPUs (AMD EPYC).", "RPBE relaxation of a bulk crystal, in our DFT code (12 atoms): 32 s on 16 vCPUs (AMD EPYC).", "RPBE single point, in our DFT code, 2 runs (75 atoms): 174 to 429 s each on 16 vCPUs (AMD EPYC).", "PBEsol single point, in our DFT code (75 atoms): 376 s on 16 vCPUs (Intel Xeon).", "PBEsol single point, in our DFT code (150 atoms): 35 s on one H100.", "RPBE single point, in our DFT code (150 atoms): 32 s on one H100.", "r²SCAN transmission in our DFT code, 2 runs (420 atoms): 227 to 232 s each on one H100.", "PBEsol transmission in our DFT code (420 atoms): 182 s on one H100.", "LAK transmission in our DFT code (420 atoms): 299 s on one H100."]}